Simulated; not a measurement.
{"formula": "BiOF", "space_group": "P4/nmm", "property": "core-level binding energy in X-ray photoemission", "of": {"line": "O 1s"}, "method": {"name": "HSE06 without the valence electrons' spin–orbit coupling, with a core electron taken out of one atom in a supercell of 48 atoms, and the valence electrons relaxed (ΔSCF)", "program": "dft", "known_error": "In our tests without moments, this calculation in HSE06 missed 25 measured lines of B to Ti by 0.45 eV on average, mostly on the low side."}, "notes": ["The hole leaves the supercell charged. The DFT code adds 0.52 eV for its periodic images, with the electrons' permittivity of 4.0 to 4.9 that it gives in r²SCAN.", "Counted from the valence band's top, an energy tells as much of that top as of the atom's charge, and a spectrum that is counted from the Fermi level would lie higher.", "The energies are the calculation's own, with no measured line to set their scale. In the supercell, the DFT code's search for a lower state of the electrons was off. Satellites, vibrations and surfaces are left out.", "The remaining notes are on the crystal's structure and ground state.", "With spin–orbit coupling a gap in r²SCAN is usually too narrow, so it needn't be nearer the real one than the gap without."], "values": {"binding_energy_from_the_valence_band_top_eV": 526.71, "counted_from": "the valence band's top"}, "structure": {"origin_choice": 2, "cell": {"a": 3.741, "c": 6.217}, "sites": [["Bi", "2c", 0.25, 0.25, 0.2077], ["O", "2a", 0.75, 0.25, 0], ["F", "2c", 0.25, 0.25, 0.6531]], "relaxed_in": "r²SCAN", "starting_structure": "a measured one from the Crystallography Open Database"}, "ground_state": {"method": "r²SCAN", "program": "dft", "energy_above_hull_meV_per_atom": 0, "magnetic_order": "none"}, "notes_on_the_results": {"notes": ["The same calculation in plain r²SCAN gives 527.95 eV. Part of that difference is the core's own, and alike in all of the element's crystals.", "The remaining notes are on the crystal's structure and ground state.", "Without spin–orbit coupling, a wide gap in r²SCAN of an oxide of Bi is typically within about 10% of the measured edge of absorption."]}, "run_times": {"this_property": ["HSE06 single point (6 atoms, 64 k-points): 7 s on 16 vCPUs (Intel Xeon).", "r²SCAN DFPT permittivity and Born charges with their ground state (6 atoms, 100 k-points, further k-points of its own for the field's response): 9 s on 4 vCPUs (AMD EPYC).", "pydefect, image-charge correction: 1 s on 4 vCPUs (Intel Xeon).", "HSE06 ΔSCF core-level binding energy from a ground state and a spin-polarised core-hole run (48 atoms, 2×2×2 k-mesh): 7.2 min on 16 vCPUs (AMD EPYC).", "r²SCAN single point (6 atoms, 64 k-points): 4 s on 4 vCPUs (AMD EPYC).", "r²SCAN ΔSCF core-level binding energy from a ground state and a spin-polarised core-hole run (48 atoms, 2×2×2 k-mesh): 24 s on 16 vCPUs (AMD EPYC).", "Together these used 2.1 vCPU-hours."]}}